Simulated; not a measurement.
{"material": "amorphous Si₀.₆B₀.₄O₁.₈ on monolayer WS₂", "family": "amorphous insulators on monolayer channels", "design": {"channel": "WS2", "host": "Si", "guest": "B", "share": 0.4, "nitrogen": 0}, "what": "one periodic stack of amorphous Si₀.₆B₀.₄O₁.₈ and monolayer WS₂, with two interfaces", "formula": "W12B20H8O94S24Si30", "method": "A stack is periodic, with one perfect trigonal prismatic sheet of 12 formula units between the two faces of a film of the insulator. The film was melted and quenched alone by the learned potential PET-MAD, with every mass set to 25 u, and four hydrogens on each face, which extra anions balance (two H₂O in an oxide). Restraints kept it within 21 Å, the anions apart, and each hydrogen on an anion near its face. That potential, with D3's dispersion, laid the sheet on the film and set the stack's height. Then r²SCAN+rVV10 relaxed its atoms for up to about eight steps at Γ, and r²SCAN at one other k-point lined up the sheet and the film's middle by the potentials at their atoms. The insulator's edges are medians over 6 cells of the glass alone, which PET-MAD quenched and r²SCAN relaxed. They are from PBE0 with 1/ε∞ of exact exchange, in one snapshot of PET-MAD's zero-point and 300 K vibrations. The sheet is cut from the 2H crystal, as r²SCAN+rVV10 relaxes that. Its edges are the free sheet's in HSE06, each moved as spin–orbit coupling moves r²SCAN's. The code is our DFT code, but for the crystal, the spin–orbit shifts and the glass's ε∞, which are VASP's.", "check_against_measurements": {"summary": "This method failed its check, against 20 barriers for holes by photoemission on MoS₂ and WS₂ of one or more layers. A change of insulator was 1.31 eV off (root mean square), where 0.5 was allowed and predicting no change gives 1.28. The values were 1.0 eV off, and the worst, one each of TiO₂ and ZnO, 2.5 eV. Three changes of channel on silica were 0.95 eV off, against 0.57. Six conduction edges by internal photoemission were from 0.4 eV too low to 1.4 eV too high. These figures are from before hydrogen was tethered to the anions in the melt. The channel's gap, which the barrier for electrons subtracts, is unchecked, as are the density, the permittivity and the bonds.", "properties": {}}, "caveats": ["The barriers rest on the dipoles of the film's faces, which the potential and the assumed amount of hydrogen set, and the standard errors leave that out. The potential feels no long-range field, and nothing keeps a film unpolarised. So a stack's barriers are for the film's middle, between faces whose own can differ by 2 eV. An insulator that is grown on a sheet may meet it quite differently, and its screening of the sheet's gap isn't included.", "A stack has a gap if r²SCAN gives it over 0.3 eV at its one k-point. The others are averaged in, and the mean is unsound if they are the majority.", "By our own rule, a cell is partly crystallised if its cations' strongest Bragg peak is over half a perfect crystal's. Glassy ones have 0.15 to 0.4 of it, and some lie between.", "The hybrid's gaps of these glasses can miss those of real films by about 2 eV either way. Silica's is 9.9 eV against a measured 8.9 (Afanas'ev and Stesmans, 2000).", "The quick quench leaves defects in some films, such as molecules of water, or silicon with under four anions."], "against_photoemission": "This very pair wasn't compared. In the check's SiO₂ on monolayer WS₂, the barrier for holes is 0.97 eV above one group's measured value. In the check's SiO₂ on multilayer WS₂, the insulator's conduction edge over the channel's valence edge is 0.59 eV above one group's measured value, and the barrier for holes is 0.85 eV above one group's measured value. This design may miss by another amount.", "this_stack": {"electron_barrier_ev": 2.463, "hole_barrier_ev": 5.842, "r2scan_gap_at_one_k_point_ev": 2.477}, "mean_of_all_stacks": {"electron_barrier_ev": 3.089, "hole_barrier_ev": 5.216, "percent_with_a_gap": 93.75}, "partly_crystallised": false, "strongest_bragg_peak_of_the_cations": 0.141, "closest_pair_across_without_hydrogen": {"atoms": "S–O", "angstrom": 2.96}, "hydrogens_on_no_anion": 0, "oxygens_with_two_or_more_hydrogens": 1, "silicons_with_under_four_anions": 0, "quench_ps": 13.8, "structure_from_learned_potential": {"lattice_angstrom": [[10.97, 0.0, 0.0], [-5.485, 9.5, 0.0], [0.0, 0.0, 27.833]], "sites_fractional": [["W", 0.158, 0.668, 0.0515], ["S", 0.8258, 0.3348, 0.9952], ["S", 0.8256, 0.3351, 0.1077], ["W", 0.3258, 0.0019, 0.0518], ["S", 0.9912, 0.6671, 0.9956], ["S", 0.9908, 0.6669, 0.1072], ["W", 0.1584, 0.1695, 0.0514], ["S", 0.8262, 0.8346, 0.9952], ["S", 0.8259, 0.8351, 0.1077], ["W", 0.3254, 0.5019, 0.0515], ["S", 0.9923, 0.1688, 0.9951], ["S", 0.9918, 0.1683, 0.1076], ["W", 0.4923, 0.8359, 0.051], ["S", 0.1585, 0.5016, 0.9955], ["S", 0.1587, 0.502, 0.1076], ["W", 0.4922, 0.3355, 0.0516], ["S", 0.1594, 0.0025, 0.9959], ["S", 0.1588, 0.0031, 0.107], ["W", 0.6591, 0.6687, 0.0515], ["S", 0.326, 0.3358, 0.9953], ["S", 0.3254, 0.3357, 0.1075], ["W", 0.8258, 0.0017, 0.0512], ["S", 0.4922, 0.6682, 0.9952], ["S", 0.4922, 0.67, 0.107], ["W", 0.6591, 0.1683, 0.0514], ["S", 0.3242, 0.8352, 0.9953], ["S", 0.3251, 0.8348, 0.1075], ["W", 0.8244, 0.5006, 0.0514], ["S", 0.4918, 0.1685, 0.9955], ["S", 0.4923, 0.1689, 0.1077], ["W", 0.9917, 0.8343, 0.0515], ["S", 0.6585, 0.5019, 0.9953], ["S", 0.6583, 0.5024, 0.1077], ["W", 0.9918, 0.3343, 0.0516], ["S", 0.6594, 0.0023, 0.9949], ["S", 0.6589, 0.0017, 0.1074], ["O", 0.3082, 0.5987, 0.238], ["O", 0.2143, 0.4372, 0.5821], ["O", 0.9014, 0.776, 0.3914], ["Si", 0.6269, 0.9352, 0.6816], ["Si", 0.9724, 0.4671, 0.3051], ["O", 0.3954, 0.891, 0.81], ["Si", 0.2452, 0.8692, 0.7921], ["O", 0.2494, 0.6872, 0.4257], ["O", 0.5212, 0.4021, 0.4483], ["O", 0.6796, 0.3791, 0.7872], ["Si", 0.5674, 0.2257, 0.3204], ["O", 0.6338, 0.4944, 0.5679], ["O", 0.2211, 0.4991, 0.4893], ["Si", 0.032, 0.9753, 0.2899], ["O", 0.1605, 0.2205, 0.6334], ["B", 0.9716, 0.8585, 0.4301], ["O", 0.6855, 0.6323, 0.4708], ["B", 0.1725, 0.8835, 0.592], ["O", 0.1207, 0.711, 0.8031], ["O", 0.9039, 0.5547, 0.2825], ["O", 0.1501, 0.3291, 0.3569], ["B", 0.8927, 0.533, 0.4729], ["B", 0.29, 0.4147, 0.3467], ["Si", 0.1584, 0.5963, 0.4712], ["Si", 0.2962, 0.9376, 0.3041], ["O", 0.1669, 0.7025, 0.5138], ["Si", 0.2658, 0.0293, 0.4498], ["O", 0.8214, 0.5049, 0.6119], ["Si", 0.8348, 0.2408, 0.345], ["O", 0.6944, 0.639, 0.8004], ["B", 0.7122, 0.5316, 0.6084], ["Si", 0.1399, 0.0754, 0.6549], ["O", 0.7193, 0.6029, 0.3271], ["Si", 0.2448, 0.3904, 0.6338], ["O", 0.5399, 0.6192, 0.7233], ["B", 0.2549, 0.5587, 0.2848], ["O", 0.5497, 0.7692, 0.8012], ["O", 0.3308, 0.5195, 0.3132], ["Si", 0.7432, 0.5258, 0.2804], ["Si", 0.3547, 0.8425, 0.4039], ["O", 0.6713, 0.1625, 0.3264], ["O", 0.1246, 0.8269, 0.1932], ["O", 0.0398, 0.0324, 0.8758], ["O", 0.7357, 0.8763, 0.682], ["Si", 0.771, 0.403, 0.8349], ["O", 0.9112, 0.4115, 0.3596], ["O", 0.2509, 0.115, 0.6984], ["O", 0.1409, 0.5649, 0.2983], ["O", 0.9133, 0.1467, 0.3514], ["O", 0.7553, 0.3003, 0.5629], ["O", 0.63, 0.3584, 0.284], ["O", 0.1737, 0.3388, 0.7637], ["Si", 0.2711, 0.4283, 0.5291], ["Si", 0.7885, 0.7577, 0.3502], ["O", 0.1887, 0.9612, 0.8202], ["Si", 0.5454, 0.9125, 0.7919], ["O", 0.7351, 0.8297, 0.5375], ["O", 0.4315, 0.0507, 0.6607], ["O", 0.7586, 0.4624, 0.4552], ["Si", 0.0822, 0.5508, 0.8007], ["O", 0.5456, 0.3903, 0.709], ["O", 0.3246, 0.8607, 0.2601], ["O", 0.2951, 0.8633, 0.354], ["Si", 0.5526, 0.6317, 0.7819], ["O", 0.1409, 0.9227, 0.3014], ["O", 0.4119, 0.4569, 0.6446], ["O", 0.7175, 0.094, 0.6604], ["O", 0.6443, 0.8434, 0.452], ["O", 0.2775, 0.0819, 0.505], ["O", 0.9328, 0.4462, 0.8245], ["B", 0.7381, 0.148, 0.8549], ["O", 0.0758, 0.5103, 0.7447], ["O", 0.6844, 0.5923, 0.6471], ["O", 0.2036, 0.5309, 0.8268], ["O", 0.9137, 0.3072, 0.2863], ["O", 0.4134, 0.1038, 0.3037], ["Si", 0.096, 0.3845, 0.7237], ["O", 0.53, 0.0437, 0.5737], ["O", 0.4777, 0.1531, 0.7471], ["O", 0.1115, 0.905, 0.4343], ["O", 0.8546, 0.9519, 0.6064], ["O", 0.6669, 0.785, 0.3707], ["B", 0.7922, 0.6547, 0.8338], ["O", 0.0239, 0.9697, 0.2293], ["Si", 0.3546, 0.0541, 0.7097], ["O", 0.4264, 0.2846, 0.5502], ["O", 0.1758, 0.9969, 0.6131], ["O", 0.9429, 0.2502, 0.7122], ["O", 0.7062, 0.2541, 0.863], ["O", 0.7738, 0.0617, 0.5526], ["Si", 0.6105, 0.3083, 0.7371], ["Si", 0.6796, 0.1356, 0.5481], ["B", 0.4992, 0.4302, 0.5521], ["O", 0.9909, 0.4981, 0.459], ["Si", 0.2535, 0.4182, 0.8131], ["Si", 0.4417, 0.3122, 0.4008], ["O", 0.5691, 0.9397, 0.7344], ["O", 0.2208, 0.2654, 0.5137], ["O", 0.1867, 0.447, 0.6759], ["B", 0.3876, 0.5539, 0.2193], ["Si", 0.0585, 0.9011, 0.8591], ["Si", 0.5452, 0.5188, 0.6811], ["O", 0.3693, 0.9649, 0.4409], ["B", 0.0534, 0.7135, 0.5281], ["O", 0.7312, 0.5919, 0.2303], ["O", 0.0993, 0.3142, 0.2156], ["O", 0.468, 0.5195, 0.2013], ["O", 0.6522, 0.1433, 0.4895], ["O", 0.8468, 0.1543, 0.8804], ["O", 0.7333, 0.3086, 0.7057], ["O", 0.2613, 0.9019, 0.735], ["Si", 0.4343, 0.9505, 0.6186], ["O", 0.9046, 0.8895, 0.465], ["O", 0.9826, 0.9765, 0.6763], ["B", 0.658, 0.5016, 0.4584], ["O", 0.7689, 0.1909, 0.4088], ["O", 0.876, 0.8731, 0.3088], ["B", 0.8562, 0.933, 0.6546], ["O", 0.9248, 0.6374, 0.5061], ["B", 0.3061, 0.2099, 0.523], ["O", 0.5043, 0.856, 0.3914], ["B", 0.7844, 0.9463, 0.5656], ["B", 0.0503, 0.203, 0.3383], ["O", 0.4205, 0.4934, 0.8055], ["Si", 0.7409, 0.7951, 0.4816], ["O", 0.3933, 0.4032, 0.3688], ["O", 0.5515, 0.2825, 0.3726], ["B", 0.8249, 0.3855, 0.6013], ["B", 0.712, 0.1713, 0.4483], ["O", 0.0932, 0.8243, 0.9027], ["O", 0.7765, 0.5398, 0.86], ["O", 0.4991, 0.8587, 0.6426], ["O", 0.3056, 0.164, 0.4157], ["O", 0.0941, 0.1348, 0.3073], ["O", 0.2761, 0.8508, 0.5993], ["O", 0.0607, 0.8017, 0.5633], ["O", 0.2068, 0.3089, 0.8583], ["B", 0.6064, 0.8276, 0.4046], ["O", 0.4419, 0.507, 0.5348], ["Si", 0.8233, 0.251, 0.6786], ["O", 0.8975, 0.3472, 0.6319], ["O", 0.907, 0.7842, 0.8384], ["O", 0.6668, 0.0433, 0.8217], ["B", 0.0724, 0.8948, 0.2089], ["H", 0.6371, 0.5661, 0.2187], ["H", 0.0903, 0.2242, 0.2088], ["H", 0.0217, 0.2941, 0.2374], ["H", 0.259, 0.8301, 0.2333], ["H", 0.113, 0.1259, 0.8655], ["H", 0.1436, 0.3198, 0.8797], ["H", 0.8703, 0.0819, 0.8736], ["H", 0.1793, 0.8805, 0.92]]}, "structure_after_r2scan": {"lattice_angstrom": [[10.97, 0.0, 0.0], [-5.485, 9.5, 0.0], [0.0, 0.0, 27.833]], "sites_fractional": [["W", 0.1182, 0.6783, 0.0472], ["S", 0.7855, 0.3451, 0.9909], ["S", 0.7851, 0.3447, 0.1038], ["W", 0.2856, 0.012, 0.0476], ["S", 0.9503, 0.677, 0.9911], ["S", 0.9513, 0.6771, 0.1037], ["W", 0.1185, 0.1791, 0.0475], ["S", 0.7857, 0.8447, 0.9909], ["S", 0.7853, 0.8448, 0.1038], ["W", 0.2853, 0.512, 0.0474], ["S", 0.9527, 0.1789, 0.9912], ["S", 0.9516, 0.1784, 0.104], ["W", 0.4529, 0.8453, 0.0468], ["S", 0.1183, 0.5115, 0.9909], ["S", 0.1187, 0.5121, 0.1038], ["W", 0.4519, 0.345, 0.0474], ["S", 0.1186, 0.0125, 0.9916], ["S", 0.1184, 0.0127, 0.1036], ["W", 0.6187, 0.678, 0.0473], ["S", 0.285, 0.3452, 0.991], ["S", 0.2852, 0.3453, 0.1038], ["W", 0.7858, 0.0118, 0.0472], ["S", 0.4522, 0.6779, 0.9907], ["S", 0.4522, 0.6791, 0.1035], ["W", 0.6188, 0.1783, 0.0473], ["S", 0.2859, 0.8456, 0.9911], ["S", 0.2868, 0.8447, 0.1032], ["W", 0.7848, 0.5112, 0.0474], ["S", 0.4519, 0.1783, 0.991], ["S", 0.4524, 0.1786, 0.1038], ["W", 0.9518, 0.8443, 0.0474], ["S", 0.6184, 0.5113, 0.9909], ["S", 0.6186, 0.5114, 0.1038], ["W", 0.952, 0.345, 0.0475], ["S", 0.6197, 0.0124, 0.9906], ["S", 0.6189, 0.0115, 0.1035], ["O", 0.3054, 0.5914, 0.2396], ["O", 0.229, 0.4409, 0.5853], ["O", 0.9073, 0.7674, 0.3927], ["Si", 0.6411, 0.936, 0.6812], ["Si", 0.9686, 0.464, 0.3042], ["O", 0.4143, 0.9, 0.8096], ["Si", 0.2622, 0.8709, 0.791], ["O", 0.2614, 0.685, 0.4286], ["O", 0.5293, 0.404, 0.4476], ["O", 0.7105, 0.3882, 0.785], ["Si", 0.5644, 0.2164, 0.3211], ["O", 0.644, 0.4858, 0.5672], ["O", 0.2259, 0.4929, 0.4922], ["Si", 0.0361, 0.9648, 0.2936], ["O", 0.1725, 0.2215, 0.6347], ["B", 0.9778, 0.8524, 0.4307], ["O", 0.6935, 0.6301, 0.4732], ["B", 0.1836, 0.8839, 0.593], ["O", 0.1445, 0.7103, 0.8006], ["O", 0.899, 0.5513, 0.2827], ["O", 0.1483, 0.3257, 0.3566], ["B", 0.9008, 0.5317, 0.4737], ["B", 0.2892, 0.4114, 0.3478], ["Si", 0.167, 0.5927, 0.4731], ["Si", 0.2972, 0.9266, 0.3053], ["O", 0.1741, 0.6975, 0.5161], ["Si", 0.2705, 0.0246, 0.4516], ["O", 0.8338, 0.5035, 0.6123], ["Si", 0.8351, 0.2358, 0.3416], ["O", 0.7085, 0.6454, 0.8008], ["B", 0.7246, 0.5304, 0.6072], ["Si", 0.1544, 0.0769, 0.6557], ["O", 0.7161, 0.5912, 0.3311], ["Si", 0.2587, 0.3913, 0.6368], ["O", 0.5582, 0.6224, 0.7223], ["B", 0.2534, 0.5548, 0.2863], ["O", 0.5564, 0.7673, 0.7995], ["O", 0.3313, 0.5217, 0.3166], ["Si", 0.7364, 0.5184, 0.2822], ["Si", 0.3629, 0.8398, 0.4055], ["O", 0.6684, 0.153, 0.3267], ["O", 0.1368, 0.8464, 0.1915], ["O", 0.043, 0.028, 0.87], ["O", 0.7496, 0.8766, 0.6815], ["Si", 0.7843, 0.4054, 0.8367], ["O", 0.9077, 0.4042, 0.3587], ["O", 0.2677, 0.1187, 0.6986], ["O", 0.1373, 0.5593, 0.2988], ["O", 0.9126, 0.1416, 0.3485], ["O", 0.7649, 0.2969, 0.5641], ["O", 0.6265, 0.35, 0.2853], ["O", 0.1806, 0.3269, 0.7668], ["Si", 0.2793, 0.4248, 0.532], ["Si", 0.7913, 0.7485, 0.3522], ["O", 0.2006, 0.9593, 0.818], ["Si", 0.5616, 0.9156, 0.7916], ["O", 0.7487, 0.8285, 0.5394], ["O", 0.449, 0.0567, 0.6603], ["O", 0.7672, 0.4621, 0.4555], ["Si", 0.0958, 0.5476, 0.8037], ["O", 0.5728, 0.3971, 0.7074], ["O", 0.3271, 0.8511, 0.2614], ["O", 0.3012, 0.8555, 0.3555], ["Si", 0.566, 0.6329, 0.7812], ["O", 0.139, 0.9037, 0.303], ["O", 0.4255, 0.4537, 0.646], ["O", 0.7318, 0.0921, 0.6577], ["O", 0.6501, 0.8406, 0.4551], ["O", 0.2783, 0.0735, 0.5072], ["O", 0.9507, 0.4603, 0.8319], ["B", 0.7552, 0.1504, 0.8534], ["O", 0.0734, 0.4907, 0.7489], ["O", 0.6974, 0.5966, 0.6443], ["O", 0.2172, 0.525, 0.8283], ["O", 0.9074, 0.3041, 0.2842], ["O", 0.4098, 0.0943, 0.3049], ["Si", 0.105, 0.374, 0.7267], ["O", 0.5411, 0.0392, 0.5737], ["O", 0.4966, 0.1604, 0.747], ["O", 0.1177, 0.8984, 0.4356], ["O", 0.8709, 0.9587, 0.6069], ["O", 0.6751, 0.7816, 0.3742], ["B", 0.801, 0.6515, 0.8349], ["O", 0.0352, 0.9799, 0.2337], ["Si", 0.3735, 0.06, 0.7099], ["O", 0.4349, 0.2777, 0.5505], ["O", 0.1886, 0.9991, 0.6133], ["O", 0.9568, 0.2399, 0.7102], ["O", 0.7152, 0.2509, 0.8606], ["O", 0.7859, 0.061, 0.5513], ["Si", 0.6335, 0.313, 0.7365], ["Si", 0.6901, 0.1333, 0.5481], ["B", 0.5084, 0.4232, 0.5522], ["O", 0.9998, 0.4977, 0.4596], ["Si", 0.2678, 0.4132, 0.8145], ["Si", 0.4438, 0.3083, 0.4017], ["O", 0.5881, 0.9464, 0.7341], ["O", 0.2258, 0.2601, 0.5179], ["O", 0.203, 0.4457, 0.6804], ["B", 0.3777, 0.5384, 0.2206], ["Si", 0.0726, 0.9006, 0.8579], ["Si", 0.5635, 0.5218, 0.6806], ["O", 0.3757, 0.9624, 0.4423], ["B", 0.0615, 0.7103, 0.5299], ["O", 0.7178, 0.5867, 0.234], ["O", 0.125, 0.3078, 0.2322], ["O", 0.4536, 0.4986, 0.2026], ["O", 0.6607, 0.1438, 0.4902], ["O", 0.8693, 0.1656, 0.8774], ["O", 0.7498, 0.3034, 0.7044], ["O", 0.2813, 0.906, 0.7338], ["Si", 0.4465, 0.9506, 0.6194], ["O", 0.9112, 0.8875, 0.4647], ["O", 0.9971, 0.9763, 0.6768], ["B", 0.6659, 0.501, 0.4586], ["O", 0.7717, 0.1832, 0.4087], ["O", 0.8774, 0.8604, 0.3099], ["B", 0.8713, 0.9351, 0.6548], ["O", 0.9327, 0.6342, 0.5078], ["B", 0.3105, 0.2026, 0.5253], ["O", 0.5137, 0.856, 0.3937], ["B", 0.7993, 0.9482, 0.5661], ["B", 0.0526, 0.1943, 0.341], ["O", 0.4333, 0.492, 0.8029], ["Si", 0.7496, 0.7932, 0.4833], ["O", 0.3907, 0.3951, 0.3697], ["O", 0.5494, 0.2725, 0.3736], ["B", 0.8378, 0.3842, 0.6016], ["B", 0.7173, 0.1671, 0.4484], ["O", 0.1167, 0.8347, 0.9021], ["O", 0.7715, 0.5324, 0.8614], ["O", 0.5092, 0.8576, 0.6438], ["O", 0.3097, 0.1624, 0.4196], ["O", 0.1021, 0.1169, 0.3182], ["O", 0.2872, 0.8514, 0.6008], ["O", 0.0702, 0.8003, 0.5649], ["O", 0.2327, 0.3054, 0.8594], ["B", 0.6141, 0.8255, 0.4074], ["O", 0.4506, 0.5006, 0.5357], ["Si", 0.8399, 0.2473, 0.677], ["O", 0.9146, 0.3477, 0.6311], ["O", 0.9237, 0.7737, 0.8394], ["O", 0.6857, 0.0418, 0.8213], ["B", 0.0845, 0.9109, 0.2096], ["H", 0.6238, 0.5549, 0.2207], ["H", 0.1127, 0.2207, 0.2197], ["H", 0.032, 0.2864, 0.243], ["H", 0.2695, 0.8302, 0.2327], ["H", 0.12, 0.1236, 0.8644], ["H", 0.2096, 0.3342, 0.8892], ["H", 0.8953, 0.0941, 0.872], ["H", 0.2067, 0.8856, 0.9178]]}, "definitions": "The barrier for holes is the channel's valence edge less the insulator's, and that for electrons is the insulator's conduction edge less the channel's. By our own rule, the glass's valence edge passes over one filled level for every 20 anions, which in oxides usually puts it 0.2 to 0.7 eV under the highest, and with nitrogen can put it further. Its conduction edge passes over up to as many empty levels that are spread over fewer than ten atoms.", "run_times": ["r²SCAN and HSE06 on the channel in our DFT code, 2 runs (3 to 12 atoms): 22 to 28 s each on 16 vCPUs (AMD EPYC, Intel Xeon).", "melt, quench and vibrations of the glass with PET-MAD, 6 runs (126 atoms): 2,717 to 3,313 s each on 4 vCPUs (AMD EPYC).", "r²SCAN relaxation of the glass in our DFT code, 6 runs (126 atoms): 132 to 753 s each on 16 vCPUs (AMD EPYC, Intel Xeon).", "levels of the glass in our DFT code, once with HSE06 and twice with dielectric-dependent PBE0, 6 runs (126 atoms): 256 to 640 s each on 16 vCPUs (AMD EPYC, Intel Xeon).", "melt and quench of the film with PET-MAD, 16 runs (152 atoms): 2,325 to 2,898 s each on 4 vCPUs (AMD EPYC).", "relaxation of the sheet on the film with PET-MAD and D3, 16 runs (188 atoms): 467 to 766 s each on 4 vCPUs (AMD EPYC).", "r²SCAN+rVV10 relaxation of the stack in our DFT code, 16 runs (188 atoms): 66 to 157 s each on 16 vCPUs (AMD EPYC, Intel Xeon)."]}